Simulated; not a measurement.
{"formula": "Pb3O4", "space_group": "P4_2/mbc", "property": "core-level shift in X-ray photoemission", "of": {"line": "O 1s", "reference": "IrO₂, in space group 136"}, "method": {"name": "r²SCAN without spin–orbit coupling, with a core electron taken out of one atom in a supercell of 56 atoms, and the valence electrons relaxed (ΔSCF). Our own script subtracts the reference crystal's result", "program": "VASP 6.6.1, with our DFT code and pydefect 0.10.1 for a charged supercell's images", "known_error": "In our tests on 16 lines of oxides with a gap, 11 shifts were 0.4 to 1.5 eV above the measured ones, by 1.1 on average, and the others, which were Ti's and those of the narrow-gap Bi₂O₂Se, were up to 0.8 below them."}, "notes": ["The hole leaves the supercell charged. The screening part includes a correction of +0.39 eV for its periodic images, with the electrons' permittivity of 5.2 to 5.3 that our DFT code gives in r²SCAN.", "Counted from the valence band's top, as the known error's measurements of such crystals are too, a shift tells as much of that top as of the atom's charge. Counted from the Fermi level, as most spectra are, the line would lie higher by up to that top's real distance from the conduction band. The top is r²SCAN's, whose error differs between kinds of state, so a small shift between two crystals with unlike tops may be the functional's.", "The sites of O are numbered as the structure lists them, and a value without a site is the mean over its atoms.", "A positive shift is a higher binding energy than the reference's. The initial-state part is from the level's depth in the ground state, and the screening part is positive where the hole is screened less well than in the reference. Satellites, vibrations and surfaces are left out.", "The level's depth is from the crystal's own cell, and the screening part from two runs of the supercell with the same settings, with the hole and without. There the hole's atom is a species of its own, and the others may have softer PAW files.", "The reference was calculated at its measured structure.", "The remaining notes are on the crystal's structure and ground state.", "The gap in r²SCAN is typically 20 to 30% too narrow, by our tests."], "values": {"binding_energy_from_the_valence_band_top_eV": 528.07, "binding_energy_shift_eV": -1.93, "initial_state_part_eV": -2.58, "screening_part_eV": 0.65, "binding_energy_from_the_valence_band_top_by_site_eV": {"O1": 528.04, "O2": 528.09}, "binding_energy_shift_by_site_eV": {"O1": -1.96, "O2": -1.91}, "initial_state_part_by_site_eV": {"O1": -2.67, "O2": -2.5}, "screening_part_by_site_eV": {"O1": 0.71, "O2": 0.59}, "counted_from": "the valence band's top", "reference_counted_from": "the Fermi level"}, "structure": {"cell": {"a": 8.902, "c": 6.631}, "sites": [["Pb", "4d", 0, 0.5, 0.25], ["Pb", "8h", 0.1453, 0.1641, 0], ["O", "8g", 0.3289, 0.8289, 0.25], ["O", "8h", 0.0945, 0.6342, 0]], "relaxed_in": "r²SCAN", "starting_structure": "a measured one from the Crystallography Open Database"}, "ground_state": {"method": "r²SCAN", "program": "our DFT code", "energy_above_hull_meV_per_atom": 0, "magnetic_order": "none"}, "run_times": {"this_property": ["Our DFT code, r²SCAN DFPT permittivity and Born charges with their ground state (28 atoms, 54 k-points, 54-point k-mesh for the density and further k-points of its own for the field's response): 32 s on 16 vCPUs (AMD EPYC).", "pydefect, image-charge correction: 2 s on 4 vCPUs (Intel Xeon).", "Its runs, timed or not, include those on its reference."]}}